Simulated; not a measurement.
{"formula": "BaAg2SiTeSe3", "space_group": "P1", "property": "large polarons", "method": {"name": "r²SCAN+rVV10, by Fröhlich's model and Feynman's solution of it, from the band masses, the Born charges and the vibrations at Γ, with the response to a field in r²SCAN", "program": "dft", "known_error": "In our tests on six simple semiconductors and halides, the electrons' coupling lay within 20% of the value that follows from measurements in five (listed by Devreese, arXiv:cond-mat/0004497) and was half of it in CuCl (whose measured phonon we took from memory), and holes, edges of d or f bands and compounds of Pb, Bi or Po weren't tested."}, "notes": ["Spin–orbit coupling is left out. Where an edge is made of the levels of Te or Se, other than s levels, it can change that carrier's mass severalfold, and the other values change with the mass.", "Masses are in electron masses, at the polar phonons' energy from each band edge, and α is the Fröhlich coupling. The model leaves out short-range forces, which can trap a carrier whatever its α.", "Here k is in the reciprocal vectors of the cell that is given.", "The remaining notes are on the crystal's structure and ground state.", "r²SCAN+rVV10 puts Cu's and Ag's filled d levels too high, so such a compound's gap is typically 0.6 to 1.1 eV too narrow, and can close."], "caution": "Some of these results are doubtful; see the notes after them.", "values": {"electron_frohlich_coupling": null, "electron_polaron_binding_meV": null, "electron_polaron_mass_m_e": null, "hole_frohlich_coupling": null, "hole_polaron_binding_meV": null, "hole_polaron_mass_m_e": null, "mean_longitudinal_polar_phonon_meV": null}, "structure": {"cell": {"a": 6.486, "b": 6.527, "c": 6.603, "alpha": 112.45, "beta": 113.89, "gamma": 100.4}, "sites": [["Ag", "1a", 0, 0, 0], ["Ag", "1a", 0.3846, 0.3573, 0.0105], ["Ba", "1a", 0.1792, 0.6834, 0.4757], ["Si", "1a", 0.7183, 0.2119, 0.5235], ["Te", "1a", 0.3687, 0.8452, 0.1122], ["Se", "1a", 0.0603, 0.1792, 0.5204], ["Se", "1a", 0.6696, 0.544, 0.5099], ["Se", "1a", 0.7223, 0.2203, 0.874]], "relaxed_in": "r²SCAN+rVV10", "starting_structure": "a calculated one from the Open Quantum Materials Database"}, "ground_state": {"method": "r²SCAN+rVV10", "program": "dft", "energy_above_hull_meV_per_atom": 42, "magnetic_order": "none"}, "notes_on_the_results": {"notes": ["A polar vibration is so soft that the coupling depends on small errors in the forces. The lowest polar one lies at 32 cm⁻¹, and its kinetic energy is 42% Ag, 29% Ba, 15% Se and 14% Te. Adding (2.5 meV)² to the square of each vibration's energy changes the coupling by more than our limit of 8%.", "ε∞ is 7.09 and ε₀ is 13.1, and 1/ε∞ − 1/ε₀, as a mean over directions, is 0.0644. The longitudinal polar modes that screen most lie between 5 and 51 meV. One mean stands for them only roughly. Of all this, only ε∞ counts as a value.", "Electrons, at the zone-boundary point k = (0.5, 0.5, −0.5): the conductivity mass is 0.44, and α uses ⟨√m⟩² = 0.45. Summed over the polar modes, α is 1.39, and with a mean phonon of 15 meV the length √(ħ/2mω) is 24.2 Å. The polaron is bound by 20.6 meV, and its mass is 0.57. Another valley at Γ, 0.06 eV further from the gap, is left out. None of these numbers for the electrons counts as a value, since they rest on that soft vibration.", "Holes, at the zone-boundary point k = (0.5, 0.5, −0.5): the conductivity mass is 0.34, and α uses ⟨√m⟩² = 0.35. Summed over the polar modes, α is 1.23, and with a mean phonon of 15 meV the length √(ħ/2mω) is 27.2 Å. The polaron is bound by 18.4 meV, and its mass is 0.43. None of these numbers for the holes counts as a value, since they rest on that soft vibration.", "With so narrow a calculated gap, ε∞ and a light band's mass can be far off, and the polarons' values with them."]}, "run_times": {"this_property": ["r²SCAN+rVV10 finite-difference Γ-point phonons with their ground state (8 atoms, 180 k-points): 4.5 min on 16 vCPUs (AMD EPYC).", "r²SCAN DFPT permittivity and Born charges with their ground state (8 atoms, 180 k-points, 8×8×8 k-mesh for the density and further k-points of its own for the field's response): 6.2 min on 16 vCPUs (AMD EPYC).", "r²SCAN+rVV10 single point with band energies, 4 runs (8 atoms, 5×5×5 k-mesh): from 8 s (bands at 7 k-points) to 16 s (bands at 189 k-points) on 16 vCPUs (AMD EPYC), summing to 43 s.", "Together these used 3.0 vCPU-hours."]}}